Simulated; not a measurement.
{"property": "hyperfine couplings of a paramagnetic defect, as ESR and ENDOR would see them", "host": "4H-SiC", "formula": "SiC", "defect": "Ge on a site of Si next to an interstitial H", "symbol": "Ge_Si–H_i", "charge": 0, "spin_S": "1/2", "lies_on": "the quasi-cubic site of Si", "method": "Every coupling is calculated by DFT, and not measured, in the plane-wave PAW program VASP 6.6.1 (a patched build), with the tensors as in Szász, Hornos, Marsman and Gali (Phys. Rev. B 88, 075202). Each is under its method's name: the screened hybrid HSE06; DD-PBE0, an unscreened hybrid with a share of 1/ε∞ = 0.151 of exact exchange (with ε∞ from r²SCAN in our DFT code); the meta-GGA r²SCAN; or the GGA PBEsol. With less exact exchange a trapped carrier tends to spread further. The cell has 160 sites, on r²SCAN's lattice from our DFT code, with the Γ point alone, a cutoff of 400 eV and the PAW files C, Ge_d_GW, H and Si_GW. The starting structure and the spin came from an earlier search over sites, shapes and spins, in r²SCAN and HSE06 in our DFT code. HSE06 relaxed it at that spin, aiming at forces under 0.05 eV/Å. Each method was then made self-consistent at that one structure and spin, from HSE06's orbitals. To show the one k-point's error, which is probably smaller in the hybrids, PBEsol was also run on a 2×2×2 Monkhorst–Pack mesh. The contact term includes VASP's perturbative term for the core's polarisation at C, which VASP finds with a GGA's potential in every method. It leaves out the frozen core's polarisation at Ge and Si. The calculation is scalar-relativistic, with no spin–orbit coupling, and so has no g shift and no orbital term. It has no vibrations either. Nuclear spins, moments and abundances are from EasySpin's table, after Stone (IAEA INDC(NDS)-0658 and 0650).", "lab_check": "For nuclei other than transition-metal guests' own, the method passed its check against 73 measured couplings of 45 centres: HSE06's median error in a coupling's size was 7%, with 65 within 30%. DD-PBE0's was 7%, r²SCAN's 10% and PBEsol's 19%. HSE06's median error in 16 measured quadrupole couplings' sizes was 8%, and 58 of 71 centres had the point group of their source's model. Signs weren't checked, and many of the measured values were read from abstracts or from others' tables. Another 8 measured centres have no finished calculation.", "known_error": "In tests in HSE06 on a few centres, the largest coupling of the atom with the most spin changed by up to 7% in a cell twice as large (5 centres, in SiC, AlN, Si₃N₄ and HfO₂), by up to 3% with a higher cutoff and finer grids (9 centres), and by under 1% when relaxed further (10). In the first two of those tests, weaker couplings changed by up to 11% and 6%. All of those were at the Γ point. For five more centres in smaller cells of InGaZnO₄, In₂O₃ and ZnO, three of them at a mean-value point, the higher cutoff and finer grids changed none by over 4%. In narrower gaps the spin reaches further, and the errors are larger: for Se⁺ in Si, in PBEsol, 512 sites on a mesh changed the nearest Si's coupling by about 20%, and a weaker one by over a factor of two. Each PAW file was tested on a few small radicals or free ions, against all-electron X2C in PySCF in the same functional, with the coupling's operator by our own code. Each isotope below has VASP's error in a for the worst test with s-like spin, and for the worst with pure p or d spin, whose a comes from polarisation alone, where there was such a test. Those errors are percentages of the all-electron HSE06 value, and a positive one lies on the side away from zero. With p or d spin, much of r²SCAN's and PBEsol's difference from HSE06 in a is this error in the core's treatment, so b and the atoms' spins compare the functionals more fairly. The field gradients weren't tested in that way. Quadrupole couplings of B, Zn, Ga, Ge and In may be somewhat off. Searching 61 defects again, with three times the random moves, found a lower state at 7 of their 183 stable charges (4%).", "definitions": "Couplings are for H = S·A·I, with the state's whole spin S, and include the sign of the isotope's magnetic moment. The isotropic part a is the contact term. The axial part b is half of the dipolar principal value of largest size, so an axial tensor has a + 2b along its axis and a − b across it. At g = 2, 28.0 MHz splits a line by 1 mT. Vzz is the electric field gradient's principal value of largest size, and η is |Vxx − Vyy|/|Vzz|. In the methods other than HSE06, b and Vzz are from the principal values whose axes lie nearest to HSE06's. An atom's spin is the net spin, in electrons, of all the space that is nearer to it than to any other atom, so a vacancy's is shared among its neighbours. The parts by angular momentum are those within its PAW sphere, which misses much of a diffuse orbital and can take in some of a neighbour's. Places are in Å from the defect's middle. They and the axes are in the Cartesian frame of the primitive cell below. A small v is a vacancy.", "notes": ["In the search this charge was never the lowest, at any Fermi level in the gap, so it would be seen only out of equilibrium, as after light or irradiation."], "structure_in_HSE06": {"in_words": "One H lies between the sites, with 3 Si at 1.93 to 1.95 Å and 6 C at 2.09 to 2.31 Å. One Ge lies on a 4-fold site of Si, with 4 C at 1.95 to 1.96 Å and 1 H at 2.50 Å. Those two atoms are 2.50 Å apart.", "atoms_as_element_x_y_z_spin": ["H 0.78 0.45 -0.87 0.49", "Ge -0.78 -0.45 0.87 0.00", "Si 2.30 1.33 -1.67 0.01", "Si 0.78 -1.32 -1.68 0.01", "C -0.77 -0.44 2.82 0.00", "C -2.37 -1.36 0.21 0.00", "Si -0.76 1.34 -1.68 0.01", "C 0.82 -1.37 0.22 0.03", "C -0.77 1.40 0.22 0.03", "C 2.31 1.34 0.24 0.04", "C -0.79 -0.45 -2.30 0.04", "C 2.33 -0.45 -2.32 0.04", "C 0.77 2.25 -2.32 0.04", "Si 2.33 -0.45 0.86 0.00", "Si 0.78 2.24 0.86 0.00"]}, "spin_on_all_atoms_by_element": {"HSE06": {"C": 0.35, "Ge": 0.0, "H": 0.49, "Si": 0.16}, "DD-PBE0": {"C": 0.36, "Ge": 0.0, "H": 0.47, "Si": 0.17}, "r²SCAN": {"C": 0.36, "Ge": 0.0, "H": 0.47, "Si": 0.16}, "PBEsol": {"C": 0.38, "Ge": 0.0, "H": 0.42, "Si": 0.2}, "PBEsol on the mesh": {"C": 0.39, "Ge": 0.01, "H": 0.42, "Si": 0.19}}, "isotopes": {"¹H": {"I": "1/2", "γ/2π_MHz/T": 42.577, "natural_abundance_percent": 99.9885, "tests_on_radicals": {"with s-like spin": {"all_electron_a_in_HSE06_MHz": 1440, "VASP's_error_percent": {"HSE06": 0, "r²SCAN": 1, "PBEsol": 0}}}}, "⁷³Ge": {"I": "9/2", "γ/2π_MHz/T": -1.49, "Q_barn": -0.19, "natural_abundance_percent": 7.73, "tests_on_radicals": {"with s-like spin": {"all_electron_a_in_HSE06_MHz": -209, "VASP's_error_percent": {"HSE06": -3, "r²SCAN": -4, "PBEsol": 0}}, "with pure p spin": {"all_electron_a_in_HSE06_MHz": -60.2, "VASP's_error_percent": {"HSE06": -12, "r²SCAN": -18, "PBEsol": 1}}, "VASP's_error_in_b_in_HSE06_percent": -1}}, "²⁹Si": {"I": "1/2", "γ/2π_MHz/T": -8.465, "natural_abundance_percent": 4.6832, "tests_on_radicals": {"with s-like spin": {"all_electron_a_in_HSE06_MHz": -416, "VASP's_error_percent": {"HSE06": 1, "r²SCAN": -5, "PBEsol": 2}}, "with pure p spin": {"all_electron_a_in_HSE06_MHz": -145, "VASP's_error_percent": {"HSE06": 3, "r²SCAN": -15, "PBEsol": 8}}, "VASP's_error_in_b_in_HSE06_percent": -1}}, "¹³C": {"I": "1/2", "γ/2π_MHz/T": 10.708, "natural_abundance_percent": 1.07, "tests_on_radicals": {"with s-like spin": {"all_electron_a_in_HSE06_MHz": 288, "VASP's_error_percent": {"HSE06": 1, "r²SCAN": 9, "PBEsol": 5}}, "with pure p spin": {"all_electron_a_in_HSE06_MHz": 83.2, "VASP's_error_percent": {"HSE06": 5, "r²SCAN": 40, "PBEsol": 19}}, "VASP's_error_in_b_in_HSE06_percent": 3}}}, "about_the_shells": "No symmetry was imposed on the runs. The approximate point group has those of the crystal's operations that keep the nearby atoms within 0.07 Å (0.2 Å in a flexible network, if its bonds match), and the main spins and their couplings within 15%, in HSE06 or on a mesh if one was run. Spins and tensors are averaged over it, since the supercell and its k-point often have less symmetry than the defect. Where they split like nuclei by more than that, the group found is too low. A shell is the nuclei of one element that lie about as far from the defect's middle and whose principal values match within about 5% of the largest, by symmetry or by chance. Its values are their mean, and its place, neighbours and axis are those of one of them. Only the defect's own atoms, those with the most spin and the most strongly coupled are given, and none that lies nearly as close to the defect's image in the next cell. The values are for one frozen structure, whose spin can be gathered on fewer atoms than ESR finds. A real centre that hops or tunnels between like distortions shows their average, and one on another of the host's sites may differ.", "approximate_point_group": "Cs", "shells": [{"nucleus": "¹H", "count": 1, "role": "the defect's own and the one with the most spin in HSE06", "place_Å": "0.78 0.45 -0.87", "neighbours": "3 Si at 1.93 to 1.95 Å and 3 C at 2.09 to 2.12 Å", "spin_on_each_atom": {"HSE06": 0.487, "DD-PBE0": 0.468, "r²SCAN": 0.47, "PBEsol": 0.421, "PBEsol on the mesh": 0.417}, "spin_in_its_sphere_in_HSE06": {"s": 0.277, "p": 0.002}, "isotropic_a_MHz": {"HSE06": 1062, "DD-PBE0": 1020, "r²SCAN": 1066, "PBEsol": 889, "PBEsol on the mesh": 884}, "axial_b_MHz": {"HSE06": -0.44, "DD-PBE0": -0.43, "r²SCAN": -0.47, "PBEsol": -0.44, "PBEsol on the mesh": -0.42}, "principal_values_in_HSE06_MHz": [1062, 1062, 1061]}, {"nucleus": "⁷³Ge", "count": 1, "role": "the defect's own", "place_Å": "-0.78 -0.45 0.87", "from_the_nearest_atom_with_the_most_spin_Å": 2.5, "neighbours": "4 C at 1.95 to 1.96 Å", "spin_on_each_atom": {"HSE06": 0.004, "DD-PBE0": 0.004, "r²SCAN": 0.003, "PBEsol": 0.004, "PBEsol on the mesh": 0.005}, "spin_in_its_sphere_in_HSE06": {"s": 0.002, "p": 0.002}, "isotropic_a_MHz": {"PBEsol": -5.38, "PBEsol on the mesh": -7.94}, "axial_b_MHz": {"HSE06": -0.41, "DD-PBE0": -0.4, "r²SCAN": -0.39, "PBEsol": -0.37, "PBEsol on the mesh": -0.44}, "principal_values_in_HSE06_MHz": [-6.88, -5.74, -5.57], "axis_of_b_in_HSE06": "0.69 0.40 -0.61", "quadrupole_coupling_eQVzz/h_MHz": {"PBEsol": -1.9, "PBEsol on the mesh": -0.9}, "η_in_HSE06": 0.29}, {"nucleus": "²⁹Si", "count": 2, "place_Å": "0.78 -3.13 0.86", "from_the_nearest_atom_with_the_most_spin_Å": 3.97, "neighbours": "4 C at 1.87 to 1.89 Å", "spin_on_each_atom": {"HSE06": 0.016, "DD-PBE0": 0.016, "r²SCAN": 0.017, "PBEsol": 0.016, "PBEsol on the mesh": 0.015}, "spin_in_its_sphere_in_HSE06": {"s": 0.003, "p": 0.009, "d": 0.001}, "isotropic_a_MHz": {"HSE06": -29.7, "DD-PBE0": -30.0, "r²SCAN": -32.5, "PBEsol": -31.2, "PBEsol on the mesh": -25.1}, "axial_b_MHz": {"HSE06": -3.12, "DD-PBE0": -3.11, "r²SCAN": -3.19, "PBEsol": -2.98, "PBEsol on the mesh": -3.04}, "principal_values_in_HSE06_MHz": [-36.0, -26.7, -26.5], "axis_of_b_in_HSE06": "0.06 0.95 -0.32"}, {"nucleus": "²⁹Si", "count": 1, "place_Å": "3.86 2.23 0.86", "from_the_nearest_atom_with_the_most_spin_Å": 3.95, "neighbours": "4 C at 1.88 to 1.89 Å", "spin_on_each_atom": {"HSE06": 0.018, "DD-PBE0": 0.018, "r²SCAN": 0.018, "PBEsol": 0.018, "PBEsol on the mesh": 0.017}, "spin_in_its_sphere_in_HSE06": {"s": 0.003, "p": 0.01, "d": 0.001}, "isotropic_a_MHz": {"HSE06": -25.5, "DD-PBE0": -25.3, "r²SCAN": -28.3, "PBEsol": -25.5, "PBEsol on the mesh": -27.1}, "axial_b_MHz": {"HSE06": -3.74, "DD-PBE0": -3.76, "r²SCAN": -3.85, "PBEsol": -3.68, "PBEsol on the mesh": -3.46}, "principal_values_in_HSE06_MHz": [-32.9, -21.8, -21.6], "axis_of_b_in_HSE06": "0.81 0.47 0.34"}, {"nucleus": "²⁹Si", "count": 1, "place_Å": "2.30 1.33 -1.67", "from_the_nearest_atom_with_the_most_spin_Å": 1.93, "neighbours": "4 C at 1.89 to 1.91 Å and 1 H at 1.93 Å", "spin_on_each_atom": {"HSE06": 0.015, "DD-PBE0": 0.016, "r²SCAN": 0.013, "PBEsol": 0.019, "PBEsol on the mesh": 0.019}, "spin_in_its_sphere_in_HSE06": {"s": 0.003, "p": -0.005, "d": 0.013}, "isotropic_a_MHz": {"HSE06": -31.2, "DD-PBE0": -33.7, "r²SCAN": -32.6, "PBEsol": -39.0, "PBEsol on the mesh": -38.5}, "axial_b_MHz": {"HSE06": 0.71, "DD-PBE0": 0.56, "r²SCAN": 1.11, "PBEsol": 0.14, "PBEsol on the mesh": 0.12}, "principal_values_in_HSE06_MHz": [-32.0, -31.8, -29.8], "axis_of_b_in_HSE06": "0.73 0.42 -0.54"}, {"nucleus": "¹³C", "count": 2, "place_Å": "0.82 -1.37 0.22", "from_the_nearest_atom_with_the_most_spin_Å": 2.11, "spin_on_each_atom": {"HSE06": 0.035, "DD-PBE0": 0.035, "r²SCAN": 0.035, "PBEsol": 0.036, "PBEsol on the mesh": 0.036}, "spin_in_its_sphere_in_HSE06": {"s": 0.004, "p": 0.017}, "isotropic_a_MHz": {"HSE06": 21.1, "DD-PBE0": 20.3, "r²SCAN": 23.9, "PBEsol": 18.6, "PBEsol on the mesh": 14.8}, "core's_part_of_a_in_HSE06_MHz": -2.96, "axial_b_MHz": {"HSE06": 3.82, "DD-PBE0": 3.83, "r²SCAN": 3.98, "PBEsol": 3.72, "PBEsol on the mesh": 3.92}, "principal_values_in_HSE06_MHz": [28.8, 17.3, 17.3], "axis_of_b_in_HSE06": "0.02 -0.66 0.75"}, {"nucleus": "¹³C", "count": 1, "place_Å": "2.31 1.34 0.24", "from_the_nearest_atom_with_the_most_spin_Å": 2.09, "neighbours": "4 Si at 1.89 to 1.91 Å and 1 H at 2.09 Å", "spin_on_each_atom": {"HSE06": 0.042, "DD-PBE0": 0.043, "r²SCAN": 0.043, "PBEsol": 0.044, "PBEsol on the mesh": 0.041}, "spin_in_its_sphere_in_HSE06": {"s": 0.003, "p": 0.021}, "isotropic_a_MHz": {"HSE06": 19.2, "DD-PBE0": 17.8, "r²SCAN": 22.8, "PBEsol": 14.9, "PBEsol on the mesh": 16.5}, "core's_part_of_a_in_HSE06_MHz": -4.01, "axial_b_MHz": {"HSE06": 4.72, "DD-PBE0": 4.76, "r²SCAN": 4.98, "PBEsol": 4.7, "PBEsol on the mesh": 4.39}, "principal_values_in_HSE06_MHz": [28.6, 14.5, 14.5], "axis_of_b_in_HSE06": "0.58 0.33 0.75"}, {"nucleus": "¹³C", "count": 1, "place_Å": "-0.79 -0.45 -2.30", "from_the_nearest_atom_with_the_most_spin_Å": 2.3, "neighbours": "4 Si at 1.88 to 1.90 Å", "spin_on_each_atom": {"HSE06": 0.041, "DD-PBE0": 0.041, "r²SCAN": 0.043, "PBEsol": 0.041, "PBEsol on the mesh": 0.041}, "spin_in_its_sphere_in_HSE06": {"s": 0.003, "p": 0.022}, "isotropic_a_MHz": {"HSE06": 17.2, "DD-PBE0": 16.2, "r²SCAN": 20.4, "PBEsol": 14.3, "PBEsol on the mesh": 15.8}, "core's_part_of_a_in_HSE06_MHz": -4.16, "axial_b_MHz": {"HSE06": 4.7, "DD-PBE0": 4.66, "r²SCAN": 4.99, "PBEsol": 4.4, "PBEsol on the mesh": 4.27}, "principal_values_in_HSE06_MHz": [26.6, 12.7, 12.3], "axis_of_b_in_HSE06": "0.68 0.39 0.61"}], "agreement_between_methods": {"about": "Each is against HSE06. The overlap is 1 − Σ|s − s′|/Σ(|s| + |s′|) over all atoms, and is 1 where their spins are the same. The counts and the mean are over the shells above that have a principal value of 5 MHz or more in HSE06, and the mean is of the changes' sizes, in the principal value whose axis lies nearest to that of HSE06's largest.", "DD-PBE0": {"overlap_of_the_atoms'_spins": 0.98, "shells_with_the_same_sign_of_a": "8 of 8", "same_strongest_shell": true, "mean_change_in_the_largest_principal_value_percent": 3}, "r²SCAN": {"overlap_of_the_atoms'_spins": 0.98, "shells_with_the_same_sign_of_a": "8 of 8", "same_strongest_shell": true, "mean_change_in_the_largest_principal_value_percent": 8}, "PBEsol": {"overlap_of_the_atoms'_spins": 0.93, "shells_with_the_same_sign_of_a": "8 of 8", "same_strongest_shell": true, "mean_change_in_the_largest_principal_value_percent": 11}}, "host_crystal": {"space_group": "P6_3mc", "primitive_cell_Å": ["3.0779 0.0000 0.0000", "-1.5390 2.6655 0.0000", "0.0000 0.0000 10.0772"], "supercell_matrix": [[0, 4, 0], [2, -1, -1], [-5, -2, 0]], "nearest_image_Å": 12.3}, "run_times": ["a rough start in PBEsol or PBEsol+U, an HSE06 relaxation, and the couplings in HSE06 and then in the three other methods, and in PBEsol on a mesh, in VASP (161 atoms): 2,070 s on 16 vCPUs (AMD EPYC)."]}